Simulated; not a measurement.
{"formula": "UIBr3", "space_group": "C2/m", "property": "band gap", "method": {"name": "HSE06, without phonons or spin–orbit coupling", "program": "dft", "known_error": "We have no test on such magnets, and in our tests on four magnetic dioxides of actinides HSE06 missed the measured gap by 0.3 eV on average."}, "notes": ["Whether the gap is direct is judged in the zone of the magnetic cell, which is twice as large as the crystal's primitive cell and folds its bands.", "Spin–orbit coupling, which is left out, splits a partly filled f shell, and may change this gap markedly.", "The remaining notes are on the crystal's structure and ground state.", "A partly filled 5f shell has several states in r²SCAN, and a calculation can end in one that is up to 0.1 eV per atom above the lowest, with another gap and another ranking of the magnetic orders.", "The ground state's moments on uranium are the spins alone, without the orbital moments that spin–orbit coupling brings. The real moments on uranium, and their order, may be quite different, or they may vanish.", "r²SCAN puts the filled 5f levels of uranium too high and the empty ones too low, so the real gap may be much wider than r²SCAN's, as it was by 1.5 to 2 eV in our tests of three dioxides.", "r²SCAN+rVV10 can choose the wrong magnetic order, or give one to a crystal that really has none."], "values": {"band_gap_eV": 2.55, "gap_type": "direct", "least_direct_gap_eV": 2.55, "band_gap_with_spin_orbit_eV": null}, "structure": {"cell": {"a": 11.52, "b": 8.798, "c": 7.28, "beta": 95.61}, "sites": [["U", "4i", 0.2026, 0, 0.4329], ["I", "4i", 0.0654, 0, 0.767], ["Br", "4i", 0.3365, 0, 0.1562], ["Br", "8j", 0.1371, 0.3074, 0.3378]], "relaxed_in": "r²SCAN+rVV10", "starting_structure": "a calculated one, made by putting other elements into a structure from the Materials Project or the Crystallography Open Database and relaxing it with the learned potential PET-OMat"}, "ground_state": {"method": "r²SCAN+rVV10", "program": "dft", "energy_above_hull_meV_per_atom": 4, "band_gap_eV": 0.87, "band_gap_with_spin_orbit_eV": 0.74, "magnetic_order": "antiferromagnetic"}, "notes_on_the_results": {"notes": ["HSE06 with spin–orbit coupling isn't set up here for magnets. The change that the coupling makes in r²SCAN+rVV10 would leave a gap of 2.42 eV, but what it does to this partly filled shell there needn't hold in HSE06."]}, "run_times": {"this_property": ["HSE06 single point with band energies, 2 runs (20 atoms, 16 k-points, bands at 4 k-points, spin-polarised): 8.4 to 11 min each on 32 vCPUs (Intel Xeon).", "PBEsol+U single point, 2 runs (20 atoms, 4 k-points, spin-polarised): 19 to 64 s each on 4 vCPUs (Intel Xeon).", "PBEsol+U search for the lowest filling of the orbitals (20 atoms, 4 k-points, spin-polarised, light settings): 3.7 min on 4 vCPUs (Intel Xeon).", "Together these used 11 vCPU-hours."]}}